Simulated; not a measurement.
{"series": "Rh(EtCp)(cod)* → Rh(EtCp)* + cod* (EtCp is ethylcyclopentadienyl, C7H9) (cod is 1,5-cyclooctadiene, C8H12) on Rh(111)", "what_changes": "the layer that covers the face", "about": "These values are gathered from the members' own records, and the series may have further members that aren't given here. A pair of members is compared in the methods that have both. The methods disagree on it if two put it in opposite orders, each by more than any stated margin, and it's otherwise too close to tell if one is within that margin. Signs are counted likewise. A percentage is null where the mean size is within the margin. Agreement between methods doesn't show that they're right.", "quantities": [{"quantity": "the top above the free molecule, in eV", "methods_and_checks": ["Plane-wave PAW DFT. rev-vdW-DF2 made the structures and vibrations, from starts that learned potentials proposed, and r²SCAN+rVV10, optB88-vdW and RPBE are single points on those structures. optB88-vdW is close kin to rev-vdW-DF2, so their agreement shows little. RPBE has no dispersion, so it binds large fragments too weakly, to the slab and to each other. A star marks what is adsorbed. Energies are electronic, with no zero-point energy unless they say so. PET-MAD ran with D3 dispersion. A covered cell keeps its whole layer, and no barrier to getting through that is counted. Against 15 barriers of small molecules on Ru, Rh, Ir and NiAl, derived from measurements (three are those of functionals that match molecular beams, one of them RPBE), the mean absolute error was 0.41 eV (46% of the mean size) in rev-vdW-DF2, 0.50 (55%) in r²SCAN+rVV10, 0.35 (39%) in optB88-vdW and 0.16 (18%) in RPBE. On average rev-vdW-DF2 put the 7 from the gas 0.56 eV (77%) too low, the 5 splittings on the surface 0.29 eV (31%) too low and the 3 recombinations 0.28 eV (22%) too high. In rev-vdW-DF2, 29 differences between them of over 0.2 eV (0.87 on average) were 58% off, and 86% had the right sign. So rev-vdW-DF2 missed our pass mark (0.2 eV and 25%, with differences under 50% off and 85% right in sign). RPBE met it. Trends between faces are barely tested. No measured case had a halogen, a precursor or a large ligand, or was on Mo or a silicide. That check is of clean faces. Among spectators only two values were checked, water's binding among O on Ru and CO's barrier to burning among O on Rh (with 0.44 of a layer, against the measured 0.5), and the mean absolute error was 0.18 eV (20% of the mean size) in rev-vdW-DF2, 0.33 (37%) in r²SCAN+rVV10, 0.18 (21%) in optB88-vdW and 0.27 (30%) in RPBE. These are too few for a pass."], "members": [{"member": "none", "note": "The reactants are still whole on both sides of this saddle, so it only changes how they're bound.", "rev-vdW-DF2": -0.02, "r²SCAN+rVV10": -0.37, "optB88-vdW": -0.16, "RPBE": 2.23}, {"member": "(EtCp)*, 2 in the cell, or 1.3 a nm² (EtCp is ethylcyclopentadienyl, C7H9)", "note": "The reactants are still whole on both sides of this saddle, so it only changes how they're bound. Its own record lists doubts.", "rev-vdW-DF2": 0.24, "r²SCAN+rVV10": -0.01, "optB88-vdW": -0.09, "RPBE": 2.57}, {"member": "CO*, 9 in the cell, or 5.7 a nm²", "note": "The reactants are still whole on both sides of this saddle, so it only changes how they're bound. Its own record lists doubts.", "rev-vdW-DF2": -0.55, "r²SCAN+rVV10": -1.08, "optB88-vdW": -0.91, "RPBE": 2.47}, {"member": "NH*, 9 in the cell, or 5.7 a nm²", "note": "The reactants are still whole on both sides of this saddle, so it only changes how they're bound. Its own record lists doubts.", "rev-vdW-DF2": 1.66, "r²SCAN+rVV10": 1.44, "optB88-vdW": 1.28, "RPBE": 3.6}, {"member": "H*, 16 in the cell, or 10.2 a nm²", "note": "The reactants are still whole on both sides of this saddle, so it only changes how they're bound. Its own record lists doubts.", "rev-vdW-DF2": 0.09, "r²SCAN+rVV10": -0.28, "optB88-vdW": -0.07, "RPBE": 2.39}], "agreement": {"margin": 0.05, "all methods but RPBE": {"on_each_member's_sign": {"agree": 2, "disagree": 2, "too_close_to_tell": 1}, "on_each_pair's_order": {"agree": 9, "disagree": 0, "too_close_to_tell": 1}}, "all methods": {"on_each_member's_sign": {"agree": 1, "disagree": 4}, "on_each_pair's_order": {"agree": 7, "disagree": 2, "too_close_to_tell": 1}}, "r²SCAN+rVV10 against rev-vdW-DF2": {"on_each_member's_sign": {"agree": 2, "disagree": 1, "too_close_to_tell": 2}, "on_each_pair's_order": {"agree": 10, "disagree": 0}, "mean_difference": -0.344, "mean_absolute_difference_as_percent_of_the_mean_size": 67.2, "mean_absolute_difference_in_changes_between_members_as_percent_of_their_mean_size": 15.8}, "optB88-vdW against rev-vdW-DF2": {"on_each_member's_sign": {"agree": 2, "disagree": 2, "too_close_to_tell": 1}, "on_each_pair's_order": {"agree": 9, "disagree": 0, "too_close_to_tell": 1}, "mean_difference": -0.274, "mean_absolute_difference_as_percent_of_the_mean_size": 53.5, "mean_absolute_difference_in_changes_between_members_as_percent_of_their_mean_size": 14.5}, "RPBE against rev-vdW-DF2": {"on_each_member's_sign": {"agree": 3, "disagree": 1, "too_close_to_tell": 1}, "on_each_pair's_order": {"agree": 8, "disagree": 2}, "mean_difference": 2.37, "mean_absolute_difference_as_percent_of_the_mean_size": 462.5, "mean_absolute_difference_in_changes_between_members_as_percent_of_their_mean_size": 47.9}}}]}